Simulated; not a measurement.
{"formula": "KGdSe4", "space_group": "P4/nbm", "property": "orbital make-up of the electronic states", "method": {"name": "r²SCAN+rVV10, with Löwdin's projections of the states", "program": "our DFT code", "known_error": "In our tests on 61 crystals, our DFT code and VASP agreed within 0.05 eV on a centre and 1 point on a share nine times in ten, but another choice of orbitals often changes a share by 10 to 60% of itself, and typically moves a centre by 0.1 eV, or by 0.3 for an early metal's d and 0.7 for a metal's p."}, "notes": ["Our DFT code projects the states on free atoms' orbitals, made orthogonal by Löwdin's method, and our own script averages over energy, so counts and shares are approximate.", "A shell's centre is the mean energy of the middle 80% of its filled states, over all its element's atoms, and its marks are the means around their 10% and 90% points. Its count includes its share of the bonds, so a formally empty shell has one too.", "r²SCAN puts Gd's filled 4f states about 3 eV too high, and its empty ones too low.", "Energies are from the valence-band top, and states are counted down to −12 eV, or −17 for K 3p, Gd 5d and Se 4p. A shell may have gaps between its marks, so its centre is a mean and needn't be a level. Weight in a distant band can pull a mark far out, and the centre too.", "The shares of the highest filled and the lowest empty state are means over any states that are degenerate with them. Those within 0.3 eV can differ, since a flatter band nearby can outweigh that state.", "The rest of the states lies in shells that aren't named, such as most elements' outer s, or in no orbital, as between the atoms. Most metals' empty p shells aren't projected on, so their neighbours' counts and shares take in part of that weight.", "The d shell of Gd is wide enough to take in part of the neighbours' states, so its weight in the filled states can be too high.", "These states are calculated without spin–orbit coupling, which would split Gd 4f and Se 4p.", "The remaining notes are on the crystal's structure and ground state.", "r²SCAN+rVV10 can choose the wrong magnetic order, or give one to a crystal that really has none."], "caution": "The crystal's structure or ground state is in some doubt; see the notes after the results.", "values": {"filled_shells": {"K 3p": {"electrons_per_atom": 6.0, "centre_eV": -14.11, "lower_mark_eV": -14.3, "upper_mark_eV": -14.0}, "Gd 5d": {"electrons_per_atom": 1.9, "centre_eV": null, "lower_mark_eV": null, "upper_mark_eV": -1.3}, "Gd 4f": {"electrons_per_atom": 7.1, "centre_eV": -5.32, "lower_mark_eV": -5.4, "upper_mark_eV": -5.2}, "Se 4p": {"electrons_per_atom": 4.5, "centre_eV": -3.11, "lower_mark_eV": -5.6, "upper_mark_eV": -1.3}}, "shares_within_0.3_eV_of_the_valence_band_top_percent": {"Se 4p": 84, "Gd 5d": 8, "Gd 4f": 6, "the rest": 1}, "shares_within_0.3_eV_of_the_conduction_band_bottom_percent": {"Se 4p": 57, "Gd 5d": 21, "Gd 4f": 7, "the rest": 15}, "shares_of_the_highest_filled_state_percent": {"Se 4p": 84, "Gd 4f": 8, "Gd 5d": 7, "the rest": 1}, "shares_of_the_lowest_empty_state_percent": {"Se 4p": 55, "Gd 5d": 24, "Gd 4f": 3, "the rest": 18}}, "structure": {"origin_choice": 2, "cell": {"a": 6.265, "c": 8.181}, "sites": [["K", "2a", 0.25, 0.25, 0], ["Gd", "2b", 0.25, 0.25, 0.5], ["Se", "8m", 0.1147, 0.8853, 0.2876]], "relaxed_in": "r²SCAN+rVV10", "starting_structure": "a calculated one, made by putting other elements into a structure from the Materials Project or the Crystallography Open Database and relaxing it with the learned potential PET-OMat"}, "ground_state": {"method": "r²SCAN+rVV10", "program": "our DFT code", "energy_above_hull_meV_per_atom": 0, "magnetic_order": "antiferromagnetic"}, "notes_on_the_results": {"notes": ["Part of Gd 5d lies far down, among the s bands, which pull its lower mark down to −12.6 eV, and can pull its centre too, which comes out at −3.84 eV, so neither is given as a value.", "The highest energy at which K 3p holds most of the states is −13.94 eV, and the next band begins 1.60 eV above that.", "The remaining notes are on the crystal's structure and ground state.", "At its size, the gap in r²SCAN+rVV10 is typically 20 to 40% too narrow, by our tests, and can be under half the real one."]}, "run_times": {"this_property": ["Our DFT code, r²SCAN+rVV10 single point with density of states (12 atoms, 100 k-points, 567-point k-mesh for the density of states, spin-polarised): 1.8 min on 16 vCPUs (Intel Xeon)."]}}